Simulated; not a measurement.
{"formula": "SbSe", "space_group": "P-3m1", "property": "phonon spectrum", "method": {"name": "harmonic phonons by finite displacements in r²SCAN+rVV10", "program": "The DFT code for the forces and phonopy 4.13 for the interpolation, with our own scripts for the force constants and sums", "known_error": "In our tests on crystals that r²SCAN makes metals without moments, the entropy at 298 K was typically 2% from the measured one and at worst 13% too low (13 crystals), the highest optical frequency at Γ, without any longitudinal shift, typically 4% and at worst 14% (14), and the zone's boundary wasn't tested."}, "notes": ["The force constants are from frozen waves at 4 distinct wavevectors, on a superlattice that is at least 8 Å across. One 10.5 Å across wasn't run, since it might have passed our limits on one calculation's memory, time or number of runs. The softest waves were calculated again with more k-points.", "The electrons are smeared by 0.15 eV, which weakens any anomaly that comes from the Fermi surface.", "The sums over the modes are given whether or not the crystal survives to each temperature, and leave out anharmonicity, thermal expansion and the electrons' part.", "The k-points can move a metal's low modes far: in our tests a denser mesh raised one by half in one metal, and made a large imaginary one real in another.", "An instability that the Fermi surface causes between the calculated wavevectors could be missed, as could a weak one to a uniform strain.", "The Debye temperature is that of a Debye spectrum with the same mean frequency, and can lie far from the usual one, which rests on the sound waves.", "The dispersion's lines are in the reciprocal axes of the conventional cell, and run from Γ up to the wave that doubles the primitive cell. A point with * is interpolated, which is least sure for the lowest branches, and can make a real mode imaginary. On a superlattice under 10 Å across, a low mode with * can be off by half or more, as one was in our test of HfVGe.", "The values leave out spin–orbit coupling."], "caution": "Some of these results are doubtful; see the notes after them.", "values": {"has_imaginary_modes": false, "highest_frequency_cm-1": 203, "optical_frequencies_at_gamma_cm-1": [16, 16, 24, 24, 26, 31, 49, 49, 49, 49, 72, 72, 79, 83, 84, 84, 127, 127, 130, 130, 134, 134, 135, 135, 150, 155, 166, 166, 183, 193, 200, 203, 203], "frequencies_at_zone_boundary_cm-1": {"A": [11, 11, 12, 12, 15, 17, 24, 24, 34, 48, 48, 50, 50, 72, 72, 79, 83, 83, 83, 127, 127, 130, 130, 134, 134, 135, 135, 153, 155, 166, 166, 189, 190, 200, 203, 203], "L": [29, 32, 48, 52, 54, 56, 64, 66, 68, 69, 71, 72, 72, 72, 77, 93, 95, 101, 102, 104, 109, 123, 124, 126, 126, 131, 132, 142, 143, 160, 160, 160, 166, 180, 182, 183], "M": [30, 32, 48, 52, 54, 56, 64, 65, 69, 69, 71, 71, 72, 72, 77, 93, 94, 101, 102, 104, 109, 123, 124, 126, 126, 131, 132, 142, 142, 159, 160, 161, 166, 181, 181, 183]}, "dispersion_cm-1": {"(ζ, 0, 0)": {"ζ = 0": [0, 0, 0, 16, 16, 24, 24, 26, 31, 49, 49, 49, 49, 72, 72, 79, 83, 84, 84, 127, 127, 130, 130, 134, 134, 135, 135, 150, 155, 166, 166, 183, 193, 200, 203, 203], "ζ = 1/4*": [22, 28, 36, 38, 52, 53, 54, 54, 55, 56, 65, 76, 77, 94, 97, 98, 103, 109, 112, 115, 115, 119, 120, 122, 122, 130, 131, 137, 142, 164, 170, 171, 175, 176, 177, 188], "ζ = 1/2": [29, 32, 48, 52, 54, 56, 64, 66, 68, 69, 71, 72, 72, 72, 77, 93, 95, 101, 102, 104, 109, 123, 124, 126, 126, 131, 132, 142, 143, 160, 160, 160, 166, 180, 182, 183]}, "(ζ, ζ, 0)": {"ζ = 0": [0, 0, 0, 16, 16, 24, 24, 26, 31, 49, 49, 49, 49, 72, 72, 79, 83, 84, 84, 127, 127, 130, 130, 134, 134, 135, 135, 150, 155, 166, 166, 183, 193, 200, 203, 203], "ζ = 1/3*": [48, 48, 53, 53, 53, 54, 76, 76, 77, 80, 85, 101, 101, 106, 107, 107, 111, 111, 112, 112, 113, 117, 118, 118, 119, 121, 121, 124, 124, 150, 150, 155, 155, 165, 170, 170], "ζ = 1/2": [29, 32, 48, 52, 54, 56, 64, 66, 68, 69, 71, 72, 72, 72, 77, 93, 95, 101, 102, 104, 109, 123, 124, 126, 126, 131, 132, 142, 143, 160, 160, 160, 166, 180, 182, 183]}, "(0, 0, ζ)": {"ζ = 0": [0, 0, 0, 16, 16, 24, 24, 26, 31, 49, 49, 49, 49, 72, 72, 79, 83, 84, 84, 127, 127, 130, 130, 134, 134, 135, 135, 150, 155, 166, 166, 183, 193, 200, 203, 203], "ζ = 1/4*": [6, 6, 8, 15, 15, 22, 24, 24, 33, 49, 49, 50, 50, 72, 72, 79, 83, 83, 83, 127, 127, 130, 130, 134, 134, 135, 135, 151, 155, 166, 166, 185, 193, 200, 203, 203], "ζ = 1/2": [11, 11, 12, 12, 15, 17, 24, 24, 34, 48, 48, 50, 50, 72, 72, 79, 83, 83, 83, 127, 127, 130, 130, 134, 134, 135, 135, 153, 155, 166, 166, 189, 190, 200, 203, 203]}}, "density_of_states": {"bin_width_cm-1": 20, "percent_of_modes": [1, 6, 14, 13, 10, 17, 18, 4, 13, 4, 0]}, "mean_frequency_cm-1": 105, "mean_frequency_by_element_cm-1": {"Sb": 96, "Se": 113}, "debye_temperature_of_the_mean_frequency_K": 201, "widest_gap_cm-1": 0, "zero_point_energy_meV_per_atom": 19.5, "vibrational_free_energy_meV_per_atom": {"50 K": 18, "100 K": 10, "200 K": -19, "298 K": -60, "600 K": -231, "1000 K": -518}, "vibrational_entropy_J_per_K_mol_atoms": {"50 K": 8.3, "100 K": 20.1, "200 K": 35.5, "298 K": 45.1, "600 K": 62.3, "1000 K": 75.0}, "isochoric_heat_capacity_J_per_K_mol_atoms": {"50 K": 12.9, "100 K": 20.3, "200 K": 23.6, "298 K": 24.3, "600 K": 24.8, "1000 K": 24.9}, "isochoric_specific_heat_at_298_K_J_per_g_K": 0.242, "mean_on_site_force_constant_N_per_m": {"Sb": 86, "Se": 65}, "rms_displacement_along_one_axis_at_298_K_Å": {"Sb": 0.144, "Se": 0.122}, "rms_displacement_along_one_axis_at_0_K_Å": {"Sb": 0.045, "Se": 0.047}, "rms_displacement_by_axis_at_298_K_Å": {"Sb": {"c": 0.188, "perpendicular to c": 0.117}, "Se": {"c": 0.152, "perpendicular to c": 0.103}}}, "structure": {"cell": {"a": 4.076, "c": 23.393}, "sites": [["Sb", "2c", 0, 0, 0.1244], ["Sb", "2d", "1/3", "2/3", 0.2826], ["Sb", "2d", "1/3", "2/3", 0.5345], ["Se", "2c", 0, 0, 0.3483], ["Se", "2d", "1/3", "2/3", 0.0596], ["Se", "2d", "1/3", "2/3", 0.796]], "relaxed_in": "r²SCAN+rVV10", "starting_structure": "a calculated one, made by putting other elements into a structure from the Materials Project or the Crystallography Open Database and relaxing it with the learned potential PET-OMat"}, "ground_state": {"method": "r²SCAN+rVV10", "program": "dft", "energy_above_hull_meV_per_atom": 22, "magnetic_order": "none"}, "notes_on_the_results": {"notes": ["The zone's boundary is listed only where a wave doubles the cell. The softest mode there has 59% of its kinetic energy on Sb and 41% on Se, and moves the atoms mostly perpendicular to c. Sb moves furthest.", "The spectrum has no gap wider than 6 cm⁻¹.", "The displacements are rough, since they rest on long waves that slide layers, chains or molecules past one another.", "It's calculated as a metal, without LO–TO splitting, so if the real crystal has a gap, the top of each band of modes may be too low.", "The remaining notes are on the crystal's structure and ground state.", "Learned potentials relaxed some other structures of this formula and put them higher, and DFT didn't calculate them, so one may still be lower.", "The ground state's bands, in r²SCAN+rVV10, touch or overlap only slightly, and that functional can close a real gap."]}, "run_times": {"this_property": ["r²SCAN+rVV10 single point, 50 runs: from 11 s (12 atoms, 288 k-points) to 3.6 min (24 atoms, 512 k-points) on 16 vCPUs, summing to 65 min.", "phonopy, phonon spectrum and thermal properties from given force constants (12 atoms): 1 s on 4 vCPUs (AMD EPYC).", "phonopy, phonon density of states from given force constants (12 atoms): 2 s on 4 vCPUs (AMD EPYC).", "phonopy, phonon dispersion from given force constants (12 atoms): 1 s on 4 vCPUs (AMD EPYC).", "Together these used 17 vCPU-hours."]}}